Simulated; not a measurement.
{"formula": "BaSrMgBi2", "space_group": "Cmc2_1", "property": "electronic permittivity and Born charges", "method": {"name": "HSE06 perturbation theory, with the ions held, on the structure from r²SCAN+rVV10", "program": "dft", "known_error": "In our tests of HSE06 on 19 crystals without moments, the electronic permittivity was typically 2% from the measured one, and at worst 35% too low."}, "notes": ["The structure's stability wasn't tested in HSE06.", "The remaining notes are on the crystal's structure and ground state.", "The ground state's two gaps alone don't show whether spin–orbit coupling has inverted the bands.", "Without spin–orbit coupling, the gap in r²SCAN+rVV10 of a compound of Pb, Bi or Po can be far wider than the real one, as it is in PbTe and Bi₂Te₃.", "With spin–orbit coupling a gap in r²SCAN+rVV10 is usually too narrow, unless the bands are inverted, so it needn't be nearer the real one than the gap without."], "caution": "Some of these results are doubtful; see the notes after them.", "values": {"electronic_permittivity": null, "refractive_index": null, "principal_refractive_indices": null, "birefringence": null, "reflectance_below_the_gap": null, "electronic_polarisability_Å3_per_formula_unit": null, "electronic_permittivity_tensor": null, "born_charges_e": null}, "structure": {"cell": {"a": 4.951, "b": 18.918, "c": 7.881}, "sites": [["Ba", "4a", 0, 0.201, 0], ["Sr", "4a", 0, 0.0228, 0.3029], ["Mg", "4a", 0, 0.4067, 0.1404], ["Bi", "4a", 0, 0.1667, 0.5471], ["Bi", "4a", 0, 0.4382, 0.5183]], "relaxed_in": "r²SCAN+rVV10", "starting_structure": "a guess, made by putting other elements into another crystal's structure, and relaxing or resizing it with learned potentials"}, "ground_state": {"method": "r²SCAN+rVV10", "program": "dft", "energy_above_hull_meV_per_atom": 0, "magnetic_order": "none"}, "notes_on_the_results": {"notes": ["Those differ slightly, which adds to the error of any difference between the runs, and can by itself fail a check.", "The numbers that follow are only as calculated, and are too unsure to count as results. The response to a field didn't converge with the k-points of our usual mesh, and no finer one was run.", "Electronic permittivity ε∞, with the ions held: 9.77 along a, 9.54 along b and 9.55 along c, with a mean of 9.62. Well below the gap and above the vibrations, the mean gives a refractive index of 3.102, and the birefringence is 0.037.", "Born charges in e, as means over directions: Ba +2.64 (principal values +2.01, +2.42 and +3.48), Sr +1.99 (principal values +1.47, +2.14 and +2.34), Mg +1.69 (principal values +1.46, +1.59 and +2.00), Bi1 −3.15 (principal values −3.36, −3.33 and −2.76), Bi2 −3.16 (principal values −3.40, −3.30 and −2.76).", "Where the gap without exact exchange is narrow or closed, as it is here, HSE06's electronic permittivity can be far off.", "Spin–orbit coupling more than halves the gap in r²SCAN+rVV10, so these values, which leave it out, may be far off."]}, "run_times": {"this_property": ["HSE06 single point (10 atoms, 24 k-points): 30 s on 16 vCPUs (AMD EPYC).", "HSE06 DFPT permittivity and Born charges with their ground state (10 atoms, 24 k-points): 16 min on 32 vCPUs (AMD EPYC).", "r²SCAN DFPT permittivity and Born charges with their ground state (10 atoms, 24 k-points): 78 s on 16 vCPUs (AMD EPYC).", "r²SCAN DFPT permittivity and Born charges with their ground state (10 atoms, 60 k-points, 360-point k-mesh for the density and further k-points of its own for the field's response): 2.8 min on 16 vCPUs (AMD EPYC).", "Together these used 9.8 vCPU-hours."]}}